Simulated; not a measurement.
{"formula": "CrF3", "space_group": "R-3c", "property": "relaxed structure and ground state", "method": {"name": "PBE", "program": "VASP 6.6.1", "in_general": "The crystal is relaxed with density functional theory in VASP, a plane-wave PAW code, using PBE, a GGA functional, with spin. DFT starts from a learned potential's guess (PET-MAD or PET-OMat) where that lies near the starting structure, and from the starting structure too where the guess goes far. A few collinear magnetic orders are tried wherever a moment survives, and the relaxation keeps the starting symmetry unless such an order lowers it. All this is at 0 K, for perfectly ordered crystals, without zero-point energy, spin–orbit coupling, a Hubbard U or long-range dispersion forces. VASP gives the energies, forces and stresses, and our own optimiser moves the atoms and the cell, with the stress corrected for the finite cutoff."}, "values": {"volume_Å3_per_atom": 12.57, "density_g_per_cm3": 3.6, "formation_energy_eV_per_atom": -2.649, "band_gap_eV": 1.74, "least_direct_gap_eV": 1.76, "magnetic_order": "antiferromagnetic", "net_spin_moment_μB_per_formula_unit": 0.0, "largest_atomic_spin_moment_μB": 2.33}, "structure": {"cell": {"a": 5.116, "c": 13.305}, "sites": [["Cr", "6b", 0, 0, 0], ["F", "18e", 0.3935, 0, 0.25]], "relaxed_in": "PBE", "starting_structure": "a measured one from the Crystallography Open Database", "before_relaxation": {"space_group": "R-3c", "cell": {"a": 4.986, "c": 13.214}, "sites": [["Cr", "6b", 0, 0, 0], ["F", "18e", 0.3847, 0, 0.25]]}}, "measured": ["Measured at an unlisted temperature: a = 4.986 Å and c = 13.214 Å (Acta Crystallographica B, 2004; COD 2102652). The relaxed volume is 6.0% larger. In the measured cell, the relaxed fractional coordinates put every atom within 0.05 Å of its measured place."], "notes_on_the_results": {"notes": ["Relaxed CrF₃: space group R-3c, 8 atoms in the primitive cell, 12.57 Å³ per atom, 3.60 g/cm³", "Neighbours: Cr has 6 F at 1.93 Å [CrF₆ octahedron]. F has 2 Cr at 1.93 Å (147° apart). The shortest Cr–Cr distance is 3.69 Å.", "Formation energy: −2.649 eV per atom, from antiferromagnetic bcc Cr (space group Im-3m) and F₂ molecules.", "Magnetism: antiferromagnetic, with no net moment. Spins are opposed in all of the Cr–Cr pairs at 3.69 Å and in none at 5.12 Å. The spins form alternating (001) layers, 2.2 Å apart. The pairs that F bridges at over 140° are Cr–F–Cr at 3.69 Å (147°), all opposed. The moments within atomic spheres, whose radii are about 0.4 of each atom's shortest bond and so grow with it, are Cr ±2.33 μB.", "This is the lowest state found from eight collinear starts. On the structure relaxed from parallel spins, rougher runs with fewer k-points give the states these energies in meV per Cr, by the share of Cr–Cr pairs that are opposed: this order (all at 3.67 Å and none at 5.07 Å), −11.7; 5/6 at 3.67 Å and 1/3 at 5.07 Å, −10.4; 2/3 at 3.67 Å and 2/3 at 5.07 Å, −8.6; 1/3 at 3.67 Å and 2/3 at 5.07 Å, −4.7; parallel, 0. With each relaxed and with the full k-points, this state lies 14.9 meV per Cr below parallel spins. In the rougher runs, another order has nearly this one's energy, and a gap in PBE that is about 0.5 eV narrower. The list leaves out further states, from −3.6 up.", "Band gap (PBE): 1.74 eV, indirect, from a point near k = (0.13, 0.33, 1.17) to Γ. The least direct gap is 1.76 eV, at the zone-boundary point k = (0, 0.5, 1). Here k is in the reciprocal axes of the conventional cell."]}, "run_times": {"this_calculation": ["The learned potential PET-OMat, first guess at the structure, which DFT may not use (8 atoms): 12 s on 4 vCPUs (Intel Xeon).", "VASP, PBE single point, 7 runs (8 atoms): from 10 s (50 k-points, light settings) to 46 s (4×4×4 k-mesh, spin-polarised, light settings) on 16 vCPUs, summing to 3.5 min.", "VASP, PBE single point, 5 runs (spin-polarised, light settings): from 35 s (16 atoms, 25 k-points) to 2.5 min (32 atoms, 16 k-points) on 32 vCPUs, summing to 5.2 min.", "The learned potential PET-OMat, finite-difference Hessian to precondition DFT's relaxation, 3 runs: from 12 s (8 atoms) to 13 s (16 atoms) on 4 vCPUs (AMD EPYC), summing to 38 s.", "VASP, PBE relaxation, 2 runs (8 atoms, 4×4×4 k-mesh, spin-polarised, 3 steps): 69 s each on 16 vCPUs (Intel Xeon).", "VASP, PBE relaxation (16 atoms, 30 k-points, spin-polarised, 4 steps): 2.4 min on 32 vCPUs (Intel Xeon).", "VASP, PBE single point with band energies (8 atoms, 6×6×6 k-mesh, bands at 146 k-points, spin-polarised): 1.7 min on 16 vCPUs (Intel Xeon).", "Together these used 6.1 vCPU-hours."]}}